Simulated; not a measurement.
{"formula": "K10SrSi12", "space_group": "I-43m", "property": "relaxed structure and formation energy", "method": {"name": "r²SCAN", "program": "dft", "known_error": "On alloys and other crystals with few anions or none in our tests, it missed measured formation enthalpies by 0.05 eV per atom and volumes by 1.5% on average. Its competing phases and elements may have used any of our builds. Put on one zero, their energies agreed within 0.13 meV per atom in nine of ten, but about one magnetic run in fifty ended in another state."}, "notes": ["The hull is built from a list of measured and predicted phases of these elements, in the same method. Most of those were relaxed by a learned potential and then loosely by DFT, which in a few left the potential's cell as it was.", "A label such as K1 counts that element's sites, in the structure's order.", "The formation energy is relative to bcc K, fcc Sr (ferromagnetic in r²SCAN, unlike the real metal; the moments lower that metal by about 8 meV per Sr atom) and diamond Si.", "Our list of phases has no other structure of this formula, so none was compared.", "The gap in r²SCAN is typically 20 to 30% too narrow, by our tests."], "caution": "Some of these results are doubtful; see the notes after them.", "values": {"formation_energy_eV_per_atom": -0.075, "energy_above_hull_meV_per_atom": 104, "cohesive_energy_eV_per_atom": 2.96, "band_gap_eV": 1.42, "gap_is_direct": false, "least_direct_gap_eV": 1.46, "density_g_per_cm3": 1.99, "volume_Å3_per_atom": 29.59, "magnetic_order": "none", "dimensions_of_bonding": 3, "is_polar": false, "nearest_neighbours_Å": {"Si–Si": 2.51, "Sr–Si": 2.99, "K–Si": 3.4}, "neighbours": {"K1": "9 Si (3 at 3.40 and 6 at 3.49 Å), 1 Sr at 3.96 Å and 6 K at 4.01 Å", "K2": "4 Si at 3.52 Å and 8 K (4 at 3.92 and 4 at 4.01 Å)", "Sr": "12 Si at 2.99 Å", "Si": "3 Si (1 at 2.51 and 2 at 2.58 Å), 1 Sr at 2.99 Å and 5 K (1 at 3.40, 2 at 3.49 and 2 at 3.52 Å)"}, "lowest_mixture_of_other_formulas": [{"formula": "KSi", "space_group": "P-43n", "share_of_atoms": 0.87, "formation_energy_eV_per_atom": -0.142, "structure_is_from": "the Materials Project"}, {"formula": "SrSi2", "space_group": "P4_132", "share_of_atoms": 0.13, "formation_energy_eV_per_atom": -0.424, "structure_is_from": "the Materials Project"}], "energy_above_that_mixture_meV_per_atom": 104}, "structure": {"cell": {"a": 11.082}, "sites": [["K", "8c", 0.2061, 0.2061, 0.2061], ["K", "12d", 0.25, 0.5, 0], ["Sr", "2a", 0, 0, 0], ["Si", "24g", 0.0799, 0.0799, 0.7555]], "relaxed_in": "r²SCAN", "before_relaxation": {"source": "a guess, made by putting other elements into a known structure and scaling its cell", "space_group": "I-43m", "cell": {"a": 10.96}, "sites": [["K", "8c", 0.1941, 0.1941, 0.1941], ["K", "12d", 0.25, 0.5, 0], ["Sr", "2a", 0, 0, 0], ["Si", "24g", 0.0911, 0.0911, 0.7212]]}}, "notes_on_the_results": {"notes": ["DFT reaches this structure both by itself and after a learned potential has taken the relaxation's first steps. No distortion of lower symmetry was looked for, except any that an order of spins or orbitals brings, so the crystal may be unstable against one.", "The crystal's relaxation moved far from the starting structure.", "No moments survive from a start with parallel spins.", "The band gap is indirect, from Γ to a point near k = (0.5, 0.5, 0.13). The least direct gap lies at N. Here k is in the reciprocal axes of the conventional cell."]}, "run_times": {"relaxation_and_ground_state": ["The learned potential PET-MAD, first guess at the structure, which DFT may not use (23 atoms): 10 s on 4 vCPUs (Intel Xeon).", "r²SCAN single point, 3 runs (23 atoms): from 24 s (4×4×4 k-mesh) to 41 s (3×3×3 k-mesh, spin-polarised) on 4 vCPUs (Intel Xeon), summing to 1.7 min.", "r²SCAN relaxation, 2 runs (23 atoms, 3×3×3 k-mesh): 13 s (5 steps) and 14 s (6 steps) on 16 vCPUs (Intel Xeon).", "r²SCAN single point with band energies, 2 runs (23 atoms, 3×3×3 k-mesh): 13 s (bands at 18 k-points) and 19 s (bands at 22 k-points) on 16 vCPUs (Intel Xeon).", "Together these used 23 vCPU-minutes."]}}